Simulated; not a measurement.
{"formula": "PtSe2", "space_group": "P-3m1", "property": "the optical frequencies, with the atoms that move in each", "method": {"name": "lattice dynamics at Γ, starting from the crystal as relaxed in optB88-vdW", "program": "VASP 6.6.1", "run_in": "optB88-vdW", "as_run": ["VASP calculated the vibrations at Γ from displacements in optB88-vdW, for the relaxed crystal."], "in_general": "The harmonic frequencies at the zone centre of the primitive cell are calculated in the ground state's own method and magnetic order, for a metal or an insulator. They leave out the longitudinal shift, anharmonicity and the rest of the zone, so they can't show that a crystal is stable. Against 15 or more crystals' measurements, r²SCAN's and HSE06's highest frequency was typically 2 or 3% off, more if soft. Our DFT code gives the force constants, or VASP the forces on displaced atoms, from which our own scripts take them. The scripts impose the crystal's symmetry and the acoustic sum rule, and find the modes."}, "notes": ["VASP calculated the vibrations at Γ from displacements in optB88-vdW, for the relaxed crystal."], "values": {"lowest_optical_vibration_at_Γ_in_cm⁻¹": 156, "highest_vibration_at_Γ_without_the_longitudinal_shift_in_cm⁻¹": 211}, "structure": {"cell": {"a": 3.796, "c": 5.133}, "sites": [["Pt", "1a", 0, 0, 0], ["Se", "2d", "1/3", "2/3", 0.2549]], "relaxed_in": "optB88-vdW", "starting_structure": "a measured one from the Crystallography Open Database"}, "notes_on_the_results": {"notes": ["Optical vibrations at Γ in cm⁻¹, each with the element that has the largest share of its kinetic energy: 156 (×2, 100% Se), 193 (100% Se), 201 (×2, 55% Se), 211 (55% Se).", "Each element's frequency in cm⁻¹, if one of its atoms moved in every primitive cell, all in step, with the other atoms held, as a root mean square over sites and directions: Pt 137 and Se 161. That leaves out the forces between an atom and its own copies, the nearest 3.8 Å away, so an atom that moved alone could be far faster. The root mean square of all the frequencies at Γ, with the three acoustic ones as zero, is 153 cm⁻¹."]}, "run_times": {"this_calculation": ["VASP, optB88-vdW forces in one displaced cell for Γ phonons, 3 runs (3 atoms, 3,757 k-points): 3.8 to 4.2 min each on 16 vCPUs, summing to 12 min."]}}